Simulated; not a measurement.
{"material": "amorphous SiO₂/largely crystalline HfO₂ with an oxide layer of 75% Dy and 25% Ti", "family": "dipole layers between amorphous silica and largely crystalline hafnia", "design": {"dopant": "Dy", "codopant": "Ti", "share": 25}, "added_cations_1e14_per_cm2": {"Dy": 5.44, "Ti": 1.81}, "method": "Learned potentials made this structure. NEP89 quenched the two films, and PET-MAD relaxed them, and then, with every mass set to 25 u, melted the middle of the stack at 5000 K, held it at 3200 K for 4.5 ps, cooled it to 1400 K in 9 ps and then to 100 K, and relaxed it. r²SCAN in our DFT code at 500 eV (PAW, Γ point, dipole correction) then relaxed it for up to 12 steps, towards 0.12 eV/Å. Atoms tagged 0 stayed where the potentials put them, and those tagged 2 moved as one body. The undoped stacks' and crystalline oxides' values were calculated beforehand in our DFT code, with the same PAW files. A threshold shift is the vacuum step of a blank, which is the same stack with a layer of HfO₂, less this stack's. The learned potential is poor for open 4f shells, so it melted Y in place of Dy, and only the DFT relaxation tells the two apart. There Dy is trivalent, with its 4f electrons held in the core, so their levels are left out of the gap.", "check_against_measurements": "This method missed its check: for six elements, differences between mean shifts were 0.32 V off, where 0.25 was allowed and predicting no change gives 0.44. That supports a large change's direction, and not its size. The other quantities are unchecked. Measured with Dy alone, in other stacks: about −0.25 V from a 1 nm cap, of which an unknown share reached the interface (Van Elshocht et al., Journal of Vacuum Science and Technology B 27, 209, 2009). Measured with Ti alone, in other stacks: about +0.25 V for 1 nm of its oxide (Maeng et al., Applied Physics Letters 96, 082905, 2010).", "limits": "There is no silicon channel, gate metal or fixed charge, and the layer was put at the interface by hand. The potentials have no explicit long-range electrostatics. PET-MAD's energies favour large dipoles more than r²SCAN's do, so it probably exaggerates differences between layers. The slab's free faces can set its gap. The melt's height is fixed by an assumed volume for each oxide, which the added thickness mostly repeats.", "note": "This is one small glass. Its step scatters from glass to glass by 0.6 to 1.2 V, depending on the layer, so only the mean of many is a prediction. A state's shares are as our DFT code divides it among the atoms, and another division would give other shares.", "caution": "Some of these results are doubtful; see the notes after them.", "zero_of_the_shifts": "The blank only adds HfO₂ to HfO₂, which should shift nothing, yet its vacuum step lies 0.26 ± 0.05 V from that of the stack with no layer, for an unknown cause. So the zero of these shifts is unsure by about that much, and those from the blank were mostly more negative than the measured ones. This layer's mean shift is negative from the blank and positive from the stack with no layer, so the calculation doesn't show which way it moves a threshold.", "threshold_shift_of_all_cells_V": {"mean": -0.188, "standard_error": 0.069, "cells": 127, "mean_from_the_stack_with_no_layer": 0.077}, "r2SCAN": {"vacuum_step_hafnia_less_silica_eV": -1.656, "slab_gap_eV": 3.146, "highest_filled_state_shares": {"Si": 0.02, "O": 0.95, "Hf": 0.01, "Dy": 0.03, "Ti": 0.0}, "lowest_empty_state_shares": {"Si": 0.01, "O": 0.2, "Hf": 0.01, "Dy": 0.0, "Ti": 0.77}, "threshold_shift_V": 0.237, "largest_force_left_eV_per_angstrom": 0.096, "dopants": {"Dy": {"effective_coordination_number": 5.33, "oxygen_bond_angstrom": 2.262, "share_of_its_oxygens_on_Si": 0.52, "share_of_its_oxygens_on_Hf": 0.56}, "Ti": {"effective_coordination_number": 4.17, "oxygen_bond_angstrom": 1.874, "share_of_its_oxygens_on_Si": 0.33, "share_of_its_oxygens_on_Hf": 0.56}}, "Si_O_Si_bridges": 40, "oxygens_on_one_Si": 16, "O_O_bonds": 0}, "structure_from_the_learned_potentials": {"cell_angstrom": [10.5, 10.5, 29.0], "elements": "Si O O Si Si Si Si O O Si Si O Si O O O O O O Si O O Si O O O O Si O Si O Si O O O O O O Si O O O Si O Si O Si Si O Si O Si Si O O Si O O O O O O O Si O Si O O O O O O O O O Hf Hf Hf O O O Hf O Hf O Hf O Hf Hf Hf O O O Hf O O Hf Hf O O Hf Hf O O O Hf O O Hf O O Hf O O O O O Hf Hf O O Hf O O Hf O O Hf Hf O O O O O O O O O O O Hf O O O O O Dy O O Ti O O Ti O O Dy O O O O Dy Dy Dy Dy O", "tags": "000110000011010101110110011001011111011101001111100011011110010010101010121212222212222122112112112121211122111211212122112212222111211211211122111111111111111111111", "positions_angstrom": [[0.76, 0.581, 5.852], [4.452, 4.374, 8.018], [8.65, 3.185, 6.741], [4.881, 2.529, 15.265], [9.79, 5.239, 10.264], [4.683, 7.5, 6.551], [5.706, 1.906, 5.944], [0.191, 9.733, 6.558], [2.17, 0.05, 5.199], [8.631, 1.666, 6.152], [6.989, 6.556, 10.687], [4.438, 7.868, 10.41], [9.533, 9.768, 7.701], [2.395, 9.532, 16.269], [4.379, 6.017, 5.938], [0.021, 4.249, 11.351], [1.183, 1.844, 6.777], [2.54, 2.262, 11.978], [8.45, 5.789, 11.075], [8.335, 10.459, 13.283], [5.341, 3.475, 5.68], [5.576, 10.059, 9.393], [2.798, 8.247, 15.346], [3.704, 10.429, 7.454], [3.813, 7.754, 7.907], [5.185, 9.664, 12.147], [0.017, 6.637, 9.916], [9.352, 4.511, 7.345], [2.787, 3.875, 6.041], [1.432, 6.684, 13.518], [4.206, 8.718, 5.561], [6.439, 2.363, 12.769], [9.971, 10.042, 9.251], [3.814, 4.362, 17.859], [9.584, 0.485, 14.132], [7.804, 9.13, 14.058], [7.197, 1.58, 5.402], [6.938, 8.18, 10.926], [3.263, 4.368, 9.119], [5.872, 5.776, 11.496], [8.646, 0.603, 7.394], [3.831, 3.844, 10.515], [1.56, 3.396, 6.988], [2.054, 3.38, 8.534], [3.305, 7.431, 9.37], [5.048, 5.361, 15.655], [0.925, 7.691, 10.762], [3.86, 2.302, 10.996], [1.986, 8.3, 9.713], [7.62, 7.162, 7.7], [9.89, 1.242, 5.159], [4.726, 0.668, 8.484], [5.542, 9.044, 10.718], [5.256, 1.99, 11.738], [8.622, 8.436, 7.697], [9.96, 10.286, 10.856], [7.035, 6.527, 9.062], [3.831, 1.417, 9.632], [10.403, 6.305, 13.882], [9.582, 4.357, 8.941], [0.354, 4.46, 6.709], [0.165, 8.94, 11.447], [4.675, 0.869, 5.224], [4.265, 4.461, 6.393], [8.554, 10.369, 11.676], [3.661, 10.243, 5.829], [2.808, 5.886, 9.397], [8.454, 5.859, 7.116], [1.642, 6.81, 11.911], [5.608, 1.663, 7.561], [6.997, 0.968, 13.475], [6.298, 7.531, 6.813], [1.815, 3.774, 19.641], [6.582, 1.6, 23.839], [10.102, 6.798, 18.066], [5.144, 1.599, 22.313], [10.25, 3.473, 15.877], [10.399, 5.094, 22.309], [6.256, 10.348, 22.026], [9.027, 5.093, 23.777], [3.73, 6.854, 21.834], [10.394, 1.599, 22.31], [1.186, 4.591, 16.6], [5.141, 8.6, 22.319], [3.728, 10.352, 21.831], [7.729, 10.348, 23.411], [8.988, 3.339, 21.826], [9.396, 10.323, 19.69], [7.732, 6.847, 23.412], [7.732, 3.344, 23.409], [0.081, 10.112, 18.071], [2.667, 8.981, 19.051], [3.771, 8.604, 23.791], [3.136, 5.12, 16.035], [7.935, 8.872, 19.257], [8.982, 6.849, 21.827], [9.736, 10.5, 16.097], [6.63, 1.426, 17.978], [1.33, 8.599, 23.838], [9.781, 5.07, 20.116], [2.479, 6.849, 23.416], [8.825, 3.074, 19.694], [6.265, 3.347, 22.018], [5.757, 2.73, 16.624], [7.264, 6.473, 18.763], [3.678, 3.302, 19.613], [1.016, 3.347, 22.018], [6.588, 5.095, 23.839], [1.116, 8.282, 17.826], [3.152, 1.44, 18.534], [1.936, 6.556, 18.993], [2.481, 3.347, 23.412], [3.354, 3.099, 15.453], [10.32, 8.531, 20.203], [1.008, 6.849, 22.025], [5.534, 10.195, 18.188], [1.006, 10.35, 22.025], [8.91, 7.044, 19.681], [2.477, 10.35, 23.415], [9.023, 8.599, 23.782], [4.975, 1.676, 20.185], [4.038, 10.365, 19.61], [3.772, 1.599, 23.787], [3.737, 3.345, 21.83], [3.77, 6.985, 19.666], [6.257, 6.85, 22.028], [1.335, 5.096, 23.838], [10.393, 8.6, 22.311], [5.148, 5.096, 22.314], [9.791, 3.49, 17.968], [5.005, 8.577, 20.217], [7.048, 3.391, 18.77], [8.978, 10.35, 21.824], [4.694, 5.129, 20.143], [10.232, 1.632, 20.22], [6.583, 8.598, 23.841], [0.502, 1.567, 16.163], [7.885, 1.192, 19.521], [1.33, 1.602, 23.84], [4.571, 0.924, 15.171], [0.71, 4.973, 18.594], [1.776, 8.172, 14.098], [3.776, 5.098, 23.783], [9.022, 1.594, 23.784], [7.679, 3.187, 12.289], [7.309, 6.296, 13.853], [2.61, 1.17, 16.507], [5.625, 3.187, 13.969], [4.899, 7.084, 18.038], [0.75, 2.671, 12.138], [8.778, 4.673, 15.478], [0.119, 3.167, 13.797], [6.414, 8.244, 18.195], [7.034, 8.168, 16.581], [8.031, 0.744, 16.785], [5.963, 5.0, 17.669], [2.38, 7.088, 16.451], [4.303, 8.07, 14.766], [2.64, 5.684, 14.066], [10.227, 8.578, 16.097], [8.66, 7.201, 15.297], [5.634, 9.709, 14.209], [5.242, 6.024, 13.547], [8.795, 4.778, 13.185], [0.154, 1.211, 11.259]]}, "structure_after_r2SCAN": {"cell_angstrom": [10.5, 10.5, 29.0], "elements": "Si O O Si Si Si Si O O Si Si O Si O O O O O O Si O O Si O O O O Si O Si O Si O O O O O O Si O O O Si O Si O Si Si O Si O Si Si O O Si O O O O O O O Si O Si O O O O O O O O O Hf Hf Hf O O O Hf O Hf O Hf O Hf Hf Hf O O O Hf O O Hf Hf O O Hf Hf O O O Hf O O Hf O O Hf O O O O O Hf Hf O O Hf O O Hf O O Hf Hf O O O O O O O O O O O Hf O O O O O Dy O O Ti O O Ti O O Dy O O O O Dy Dy Dy Dy O", "tags": "000110000011010101110110011001011111011101001111100011011110010010101010121212222212222122112112112121211122111211212122112212222111211211211122111111111111111111111", "positions_angstrom": [[0.76, 0.581, 5.852], [4.452, 4.374, 8.018], [8.65, 3.185, 6.741], [4.89, 2.464, 15.154], [9.83, 5.292, 10.211], [4.683, 7.5, 6.551], [5.706, 1.906, 5.944], [0.191, 9.733, 6.558], [2.17, 0.05, 5.199], [8.631, 1.666, 6.152], [7.03, 6.559, 10.632], [4.447, 7.888, 10.443], [9.533, 9.768, 7.701], [2.408, 9.529, 16.125], [4.379, 6.017, 5.938], [0.064, 4.323, 11.301], [1.183, 1.844, 6.777], [2.55, 2.247, 11.961], [8.496, 5.831, 11.03], [8.437, 10.573, 13.153], [5.341, 3.475, 5.68], [5.55, 10.094, 9.474], [2.829, 8.259, 15.203], [3.704, 10.429, 7.454], [3.813, 7.754, 7.907], [5.391, 9.445, 12.316], [-0.008, 6.709, 9.792], [9.352, 4.511, 7.345], [2.787, 3.875, 6.041], [1.412, 6.69, 13.402], [4.206, 8.718, 5.561], [6.456, 2.326, 12.67], [10.04, 10.04, 9.207], [3.833, 4.415, 17.648], [9.703, 0.736, 13.875], [8.158, 9.322, 14.169], [7.197, 1.58, 5.402], [7.012, 8.182, 10.81], [3.263, 4.373, 9.116], [5.944, 5.78, 11.474], [8.646, 0.603, 7.394], [3.833, 3.844, 10.51], [1.56, 3.396, 6.988], [2.054, 3.38, 8.534], [3.329, 7.442, 9.379], [5.055, 5.352, 15.406], [0.908, 7.738, 10.673], [3.857, 2.295, 10.96], [2.015, 8.334, 9.675], [7.62, 7.162, 7.7], [9.89, 1.242, 5.159], [4.726, 0.668, 8.484], [5.594, 9.033, 10.776], [5.275, 1.93, 11.64], [8.622, 8.436, 7.697], [10.01, 10.33, 10.789], [7.011, 6.472, 9.02], [3.787, 1.43, 9.587], [10.402, 6.319, 13.852], [9.582, 4.357, 8.941], [0.354, 4.46, 6.709], [0.201, 8.992, 11.407], [4.675, 0.869, 5.224], [4.265, 4.461, 6.393], [8.575, 10.391, 11.554], [3.661, 10.243, 5.829], [2.827, 5.897, 9.406], [8.454, 5.859, 7.116], [1.557, 6.787, 11.796], [5.608, 1.663, 7.561], [7.029, 0.934, 13.371], [6.298, 7.531, 6.813], [1.875, 3.786, 19.424], [6.638, 1.585, 23.58], [10.114, 6.767, 17.774], [5.2, 1.584, 22.054], [10.226, 3.442, 15.723], [10.455, 5.079, 22.05], [6.312, 10.333, 21.767], [9.082, 5.078, 23.518], [3.786, 6.839, 21.575], [10.45, 1.583, 22.051], [1.208, 4.544, 16.388], [5.197, 8.585, 22.06], [3.784, 10.337, 21.572], [7.785, 10.332, 23.152], [9.044, 3.324, 21.567], [9.428, 10.321, 19.425], [7.788, 6.832, 23.152], [7.788, 3.329, 23.15], [0.062, 10.12, 17.802], [2.708, 8.975, 18.834], [3.826, 8.589, 23.532], [3.148, 5.084, 15.79], [7.954, 8.848, 19.032], [9.038, 6.834, 21.568], [9.648, 10.45, 15.782], [6.618, 1.436, 17.83], [1.386, 8.584, 23.579], [9.834, 5.079, 19.878], [2.535, 6.834, 23.157], [8.863, 3.066, 19.47], [6.321, 3.332, 21.759], [5.745, 2.761, 16.508], [7.38, 6.499, 18.311], [3.725, 3.302, 19.361], [1.071, 3.331, 21.759], [6.643, 5.08, 23.58], [1.127, 8.298, 17.631], [3.154, 1.439, 18.344], [1.944, 6.567, 18.804], [2.537, 3.332, 23.153], [3.361, 3.039, 15.289], [10.366, 8.503, 19.913], [1.064, 6.834, 21.766], [5.551, 10.174, 17.965], [1.062, 10.335, 21.766], [8.944, 7.03, 19.406], [2.533, 10.335, 23.156], [9.078, 8.584, 23.522], [5.068, 1.659, 19.901], [4.063, 10.348, 19.374], [3.828, 1.584, 23.528], [3.793, 3.33, 21.571], [3.808, 6.96, 19.417], [6.313, 6.835, 21.769], [1.391, 5.081, 23.579], [10.449, 8.584, 22.052], [5.204, 5.081, 22.055], [9.837, 3.485, 17.785], [5.055, 8.552, 19.966], [7.092, 3.41, 18.581], [9.034, 10.334, 21.565], [4.775, 5.127, 19.899], [10.282, 1.607, 19.97], [6.638, 8.583, 23.582], [0.425, 1.542, 15.99], [7.927, 1.187, 19.303], [1.385, 1.587, 23.581], [4.624, 0.856, 15.142], [0.769, 4.971, 18.37], [1.839, 8.176, 13.932], [3.832, 5.083, 23.524], [9.078, 1.578, 23.525], [7.697, 3.173, 12.214], [7.365, 6.459, 13.809], [2.532, 1.163, 16.332], [5.656, 3.091, 13.881], [4.956, 7.077, 17.805], [0.765, 2.721, 12.059], [8.721, 4.665, 15.392], [0.128, 3.281, 13.683], [6.424, 8.267, 17.951], [6.95, 8.342, 16.284], [7.975, 0.738, 16.564], [6.002, 4.983, 17.408], [2.409, 7.068, 16.27], [4.355, 8.13, 14.696], [2.626, 5.685, 13.891], [10.293, 8.573, 15.898], [8.766, 7.089, 15.362], [5.904, 9.664, 14.45], [5.278, 6.339, 13.443], [8.748, 4.828, 13.102], [0.174, 1.278, 11.133]]}, "notes_on_the_results": {"known_limit": "Where our DFT code holds a lanthanide's 4f shell in the core, it uses pslibrary's PAW files with an added f projector. That projector was set by agreement with VASP, so a repeat in VASP isn't wholly independent. "}, "run_times": ["melt and quench of 2 cells with the learned potential PET-MAD, 64 runs (165 atoms): 1,990 to 5,839 s each on 4 vCPUs (AMD EPYC, Intel Xeon).", "r²SCAN relaxation in our DFT code, 128 runs (165 atoms): 114 to 1,464 s each on 16 vCPUs (AMD EPYC, Intel Xeon).", "HSE06 single point in our DFT code, 4 runs (165 atoms): 517 to 882 s each on 16 vCPUs (AMD EPYC)."]}